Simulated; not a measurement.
{"material": "amorphous Zr₆₇Ti₁₇Hf₁₆ oxide", "family": "optical oxide films and glasses", "design": {"base": "Zr", "second": "Ti", "second_percent": 17, "third": "Hf", "third_percent": 16, "fourth": null, "fourth_percent": 0}, "nominal_atomic_percent": {"Hf": 5.33, "O": 66.67, "Ti": 5.67, "Zr": 22.33}, "method": "One cell of this glass, which learned potentials quenched from the melt and DFT then relaxed. One cell's values scatter about the glass's. Springs kept the hot anions from pairing. So fast a quench leaves more disorder than a real glass has, and the composition may really crystallise or unmix. VASP then calculated the cells in r²SCAN+rVV10 at one k-point, without spin. A cell counts as relaxed if no force is over 0.15 eV/Å. A learned potential proposes how the ions follow a strain or a field, and directions in which it slides are pinned. That can leave one cell's modulus a fifth too high. The moduli are Voigt's averages, an upper bound. Neighbours are counted within 1.32 times the cation's usual distance to its three nearest anions, and their means are over the cations. The mean bond length averages each kind of bond's median. The formation energy is from the elements' crystals and molecules, whose runs had their own cutoff and k-meshes, with no correction. The electrons' responses are plain r²SCAN's. The spectrum is of independent electrons on a finer mesh, with the empty bands raised by HSE06's shift. Tauc's line is fitted where α is 30,000 to 200,000 per cm, and no gap is given where it ends well below the cells' lowest transitions. The index is at 633 nm, from ε∞ in a finite field, with that spectrum's dispersion.", "check_against_measurements": {"summary": "Against measurements on dense films and bulk glasses of oxides and oxynitrides, this method's mean error, and its root-mean-square error in a change, were: density 1% low and 5% (45 cases); Young's modulus 18% low and 21% (29 cases); index 1% high and 3% (34 cases); dielectric constant κ 3% low and 37% (76 cases); Tauc gap 13% low and 23% (31 cases, and 1 with no value). Over amorphous materials of all sorts, they were 1% high and 2% for 50 bond lengths, and 1% high and 13% for 53 coordination numbers. No formation energy or thermal conductivity was compared.", "properties": {"density": {"bar": "met", "least_change_taken_as_resolved": "12%"}, "Young's modulus": {"bar": "missed, with an error in a change of 21% (23% among films), against a bar of 11% and 64% for predicting no change", "least_change_taken_as_resolved": "26%"}, "refractive index": {"bar": "missed, with an error in a change of 4.1% among films, against a bar of 3.5% and 19% for predicting no change", "least_change_taken_as_resolved": "7%"}, "dielectric constant κ": {"bar": "missed, with an error in a change of 37% (45% among films), against a bar of 15% and 90% for predicting no change", "least_change_taken_as_resolved": "57%"}, "Tauc gap": {"bar": "missed, with an error in a change of 23%, against a bar of 9% and 39% for predicting no change", "least_change_taken_as_resolved": "26%"}, "mean bond length": {"bar": "missed, with an error in a change of 2.7% among films, against a bar of 2% and 22% for predicting no change", "least_change_taken_as_resolved": "4%"}, "mean coordination number": {"bar": "missed, with an error in a change of 13% (15% among films), against a bar of 10% and 69% for predicting no change", "least_change_taken_as_resolved": "17%"}}}, "known_limit": "In the comparison with measurements, five of nine films with much La or Zr had a calculated κ of 1.6 to 1.8 times the measured one, though two of LaLuO₃ had a third too little. So a rise in κ that comes from adding either may not be real.", "atoms_in_the_cell": {"Hf": 5, "O": 68, "Ti": 6, "Zr": 23}, "density_g_per_cm3": 5.933, "youngs_modulus_gpa": 131.347, "mean_coordination": 6.471, "mean_bond_length_angstrom": 2.101, "formation_energy_ev_per_atom": -3.601, "bulk_modulus_gpa": 136.665, "shear_modulus_gpa": 49.017, "failures": [], "structure_from_the_learned_potential": {"cubic_cell_side_angstrom": 10.69, "positions_angstrom": {"Hf": [[9.777, 1.632, 1.293], [0.457, 6.012, 10.266], [7.28, 0.39, 9.716], [2.247, 10.215, 0.206], [1.505, 8.523, 8.197]], "O": [[8.517, 1.126, 8.071], [3.551, 5.808, 6.314], [7.306, 3.335, 8.582], [6.853, 6.811, 10.531], [5.653, 0.194, 8.268], [6.448, 0.901, 5.781], [9.476, 8.089, 4.071], [1.44, 4.482, 6.612], [6.053, 4.081, 6.38], [6.969, 9.868, 3.503], [1.751, 7.388, 3.663], [8.942, 5.199, 9.986], [9.987, 10.641, 2.674], [1.928, 5.583, 1.095], [10.279, 6.551, 6.472], [4.99, 3.651, 2.532], [4.082, 6.226, 2.456], [10.431, 5.223, 4.203], [3.939, 9.06, 0.757], [5.363, 5.585, 4.477], [7.719, 4.588, 2.084], [8.918, 0.069, 0.203], [4.986, 5.595, 8.42], [1.34, 7.992, 0.015], [4.086, 8.726, 3.243], [3.575, 0.6, 1.789], [7.597, 6.184, 7.617], [2.116, 4.479, 4.08], [1.852, 10.564, 7.317], [10.218, 5.854, 1.479], [4.218, 2.703, 4.775], [7.81, 9.019, 6.085], [8.098, 1.656, 2.488], [1.976, 6.573, 8.641], [7.651, 6.476, 5.139], [0.834, 9.866, 4.52], [6.022, 1.195, 0.444], [9.486, 8.243, 1.472], [3.251, 2.586, 7.378], [3.279, 3.929, 9.89], [10.19, 7.434, 9.084], [9.187, 3.612, 6.907], [3.27, 9.256, 9.018], [2.618, 3.167, 1.662], [2.122, 7.985, 6.25], [0.823, 4.355, 9.19], [7.356, 3.049, 4.579], [10.391, 9.24, 7.198], [4.021, 6.645, 0.032], [5.531, 7.991, 5.223], [5.587, 8.097, 7.824], [10.54, 2.633, 3.047], [0.988, 1.014, 0.806], [8.929, 0.994, 5.168], [5.814, 4.16, 0.146], [4.019, 10.24, 5.981], [1.581, 9.337, 2.024], [8.224, 9.177, 8.98], [6.308, 9.479, 0.085], [2.195, 1.548, 3.974], [8.322, 2.438, 10.684], [2.978, 1.116, 9.806], [0.626, 10.045, 9.465], [0.202, 1.937, 9.025], [6.864, 7.371, 2.716], [5.633, 1.342, 3.016], [10.688, 3.402, 0.659], [0.623, 1.815, 6.101]], "Ti": [[7.382, 0.918, 4.07], [7.766, 8.199, 4.359], [10.648, 8.993, 2.9], [5.658, 3.787, 4.558], [5.218, 7.174, 3.494], [3.652, 2.076, 2.888]], "Zr": [[5.622, 6.255, 6.509], [9.779, 9.042, 10.368], [2.317, 2.96, 5.584], [4.005, 4.728, 0.954], [9.394, 3.374, 9.153], [8.863, 7.885, 7.489], [0.083, 1.072, 4.277], [2.675, 9.196, 4.784], [2.686, 7.549, 1.664], [6.7, 2.857, 1.544], [0.695, 4.43, 2.505], [9.104, 5.206, 5.643], [1.509, 6.111, 5.351], [3.577, 0.645, 7.943], [10.578, 0.553, 7.577], [1.693, 2.694, 10.354], [6.753, 5.162, 9.287], [2.895, 4.913, 8.1], [5.062, 8.09, 9.849], [5.402, 10.327, 1.762], [8.21, 6.276, 1.336], [5.894, 9.693, 6.528], [7.472, 2.456, 6.714]]}}, "structure_relaxed_by_dft": {"cubic_cell_side_angstrom": 10.691, "positions_angstrom": {"Hf": [[9.774, 1.629, 1.297], [0.468, 6.025, 10.267], [7.278, 0.402, 9.727], [2.25, 10.223, 0.204], [1.522, 8.534, 8.175]], "O": [[8.521, 1.135, 8.079], [3.551, 5.809, 6.295], [7.296, 3.321, 8.591], [6.84, 6.818, 10.524], [5.658, 0.198, 8.282], [6.455, 0.89, 5.795], [9.479, 8.088, 4.072], [1.434, 4.492, 6.611], [6.047, 4.076, 6.386], [6.97, 9.872, 3.508], [1.783, 7.394, 3.658], [8.927, 5.195, 10.004], [9.987, 10.629, 2.671], [1.927, 5.581, 1.096], [10.296, 6.578, 6.487], [4.977, 3.639, 2.529], [4.103, 6.233, 2.441], [10.438, 5.228, 4.213], [3.939, 9.057, 0.739], [5.395, 5.583, 4.466], [7.714, 4.595, 2.076], [8.91, 0.069, 0.218], [4.986, 5.575, 8.406], [1.352, 7.987, 0.009], [4.106, 8.749, 3.223], [3.575, 0.596, 1.788], [7.602, 6.181, 7.616], [2.124, 4.478, 4.081], [1.848, 10.578, 7.309], [10.224, 5.851, 1.479], [4.201, 2.7, 4.779], [7.807, 9.02, 6.084], [8.103, 1.668, 2.498], [1.957, 6.578, 8.621], [7.662, 6.485, 5.152], [0.826, 9.853, 4.528], [6.029, 1.189, 0.458], [9.489, 8.242, 1.466], [3.234, 2.597, 7.386], [3.275, 3.929, 9.894], [10.15, 7.424, 9.113], [9.186, 3.622, 6.926], [3.271, 9.269, 9.006], [2.602, 3.157, 1.662], [2.139, 8.009, 6.238], [0.831, 4.361, 9.197], [7.337, 3.027, 4.579], [10.396, 9.239, 7.203], [4.012, 6.638, 0.012], [5.537, 8.0, 5.213], [5.586, 8.089, 7.822], [10.558, 2.626, 3.041], [0.975, 1.005, 0.799], [8.932, 0.994, 5.165], [5.813, 4.165, 0.146], [4.022, 10.24, 5.988], [1.571, 9.334, 2.013], [8.222, 9.208, 8.974], [6.315, 9.477, 0.106], [2.2, 1.516, 3.977], [8.315, 2.428, 10.686], [2.973, 1.121, 9.812], [0.633, 10.041, 9.458], [0.207, 1.94, 9.015], [6.874, 7.37, 2.719], [5.629, 1.334, 3.032], [10.662, 3.399, 0.642], [0.618, 1.816, 6.091]], "Ti": [[7.376, 0.925, 4.075], [7.767, 8.204, 4.362], [10.651, 8.98, 2.9], [5.648, 3.777, 4.567], [5.226, 7.169, 3.496], [3.65, 2.07, 2.89]], "Zr": [[5.629, 6.252, 6.503], [9.782, 9.059, 10.369], [2.302, 2.965, 5.588], [3.997, 4.722, 0.955], [9.396, 3.371, 9.17], [8.862, 7.898, 7.504], [0.085, 1.058, 4.269], [2.689, 9.224, 4.762], [2.697, 7.548, 1.645], [6.7, 2.858, 1.542], [0.69, 4.432, 2.51], [9.127, 5.225, 5.673], [1.53, 6.129, 5.357], [3.578, 0.644, 7.954], [10.569, 0.558, 7.574], [1.687, 2.693, 10.356], [6.749, 5.15, 9.283], [2.897, 4.912, 8.103], [5.077, 8.087, 9.856], [5.4, 10.306, 1.784], [8.216, 6.284, 1.322], [5.892, 9.692, 6.537], [7.477, 2.459, 6.719]]}}, "run_times": ["melt and quench on the learned potential PET-MAD-S 1.6 (with VASP's single points, to correct its pressure), 6 runs (99 to 102 atoms): 5,567 to 6,886 s each on 4 vCPUs (AMD EPYC).", "r²SCAN+rVV10 relaxation in VASP, 6 runs (99 to 102 atoms): 403 to 1,859 s each on 16 vCPUs (AMD EPYC, Intel Xeon).", "r²SCAN response to a field in VASP, 4 runs (99 to 102 atoms): 1,447 to 2,183 s each on 16 vCPUs (AMD EPYC, Intel Xeon).", "r²SCAN+rVV10 force constants in VASP, 4 runs (99 to 102 atoms): 548 to 839 s each on 16 vCPUs (AMD EPYC).", "r²SCAN+rVV10 elastic constants in VASP, 6 runs (99 to 102 atoms): 1,043 to 1,610 s each on 16 vCPUs (AMD EPYC).", "HSE06 levels in VASP, 4 runs (99 to 102 atoms): 196 to 417 s each on 16 vCPUs (AMD EPYC).", "r²SCAN optical spectrum in VASP, 4 runs (99 to 102 atoms): 546 to 1,205 s each on 16 vCPUs (AMD EPYC, Intel Xeon)."]}